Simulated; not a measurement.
{"material": "GeH on SnS", "family": "stacked monolayers of unlike semiconductors", "design": {"first": "SnS", "second": "GeH"}, "what": "The band offsets of one monolayer on another. The barrier for an electron is the second sheet's conduction edge less the first's, and for a hole the first's valence edge less the second's. Where a sheet's two faces are of different elements, the one named last faces the other sheet. A polar sheet's free structure may be given either way up. No sheet's stability was tested. Structures are Cartesian, in Å.", "method": "The programs are VASP 6.6.1 (our patched build r9) and our DFT code, both without spin polarisation. Each free sheet is relaxed in r²SCAN+rVV10 in VASP, within its structure type, after a rough relaxation in PBEsol. Its band edges against the vacuum are from HSE06 in VASP, plus a shift by spin–orbit coupling. Its r²SCAN edges, which are given for comparison, are also VASP's, without the coupling. For SnS, the spin–orbit shift is from r²SCAN in VASP. For GeH, the spin–orbit shift is from r²SCAN in VASP. A slightly strained common cell gives the spacing, the binding and the dipole that joining makes, which is added to the offsets. The stack is relaxed in r²SCAN+rVV10 in VASP, with no dipole correction, and then in our DFT code, with a dipole correction, to forces of 0.03 eV/Å. Its binding and dipole are from single points in r²SCAN+rVV10 in our DFT code, with a dipole correction and without spin–orbit coupling. The common cell stands for a twisted or incommensurate stack, on which the spacing and binding depend. The sheets' mixing of states and screening of each other are left out, as are excitons, and an alloy is one ordered cell. The check against measurements used only VASP, with spin–orbit shifts from r²SCAN, so the steps in our DFT code are untested against measurement.", "check_against_measurements": {"summary": "No barrier for electrons was scored against a measurement in this family. Five between dichalcogenides of Mo, W or Pt were missed by 0.07 eV on average (Baranowski 2017, Li 2021, Catanzaro 2023, Zhao 2024, Zhang 2025). The one that was found for another sheet, from MoS₂ into BN, is converted from two measurements for holes that disagree (Xing 2020, Huberich 2026), and the calculation is 1.3 eV under their mean. The barrier for holes failed its check, mostly through doubtful measurements that it missed by up to 2.8 eV, as from WSe₂ into SnS₂ (Zribi 2019). It was 0.4 to 0.5 eV too small into BN from three dichalcogenides (Ulstrup 2019, Sushko 2020, Magorrian 2022), and 0.4 too large from MoSe₂ into PbI₂ (Xiao 2020). From WS₂ into GaS it is 0.97 eV, against 0.58 for stoichiometric GaS and 0.92 for a sulphur-poor film (Lu 2021). The least change below is a guess from those misses. No binding energy was checked.", "properties": {"barrier for electrons": {"bar": "unchecked", "least_change_taken_as_resolved": "0.6 eV"}}, "failed": {"barrier for holes": "an error in a change of 1.12 eV, against a bar of 0.35 and 1.07 for predicting no change, mostly through three doubtful measurements among nine"}}, "caution": "Some of these results are doubtful; see the notes after them.", "first": {"name": "SnS", "formula": "SnS", "structure_type": "puckered, like black phosphorus", "edges_against_the_facing_vacuum_eV": {"r2SCAN": {"valence": -4.925, "conduction": -3.03}, "HSE06": {"valence": -5.128, "conduction": -2.912}, "HSE06_with_spin_orbit_shift": {"valence": -5.123, "conduction": -2.997}}, "edges_in_this_cell's_zone": ["0.56 Å⁻¹ from Γ", "0.66 Å⁻¹ from Γ"], "gap_eV": 2.126, "least_direct_gap_eV": 2.324, "vacuum_rise_from_far_to_facing_side_eV": -0.0, "before_relaxing": {"symbols": ["Sn", "S", "Sn", "S"], "cell": [[4.026, 0.0, 0.0], [0.0, 4.4408, 0.0], [0.0, 0.0, 16.5864]], "positions": [[0.0, 0.177632, 9.5864], [2.013, 2.042768, 9.5864], [2.013, 2.398032, 7.0], [0.0, -0.177632, 7.0]]}, "relaxed": {"symbols": ["Sn", "S", "Sn", "S"], "cell": [[3.966142, 0.0, 0.0], [0.0, 4.347258, 0.0], [0.0, 0.0, 16.953471]], "positions": [[0.0, 0.215361, 9.953471], [1.983071, 1.958268, 9.53263], [1.983071, 2.38899, 7.0], [0.0, 4.131897, 7.420841]]}}, "second": {"name": "GeH", "formula": "GeH", "structure_type": "a honeycomb capped on both sides", "edges_against_the_facing_vacuum_eV": {"r2SCAN": {"valence": -5.007, "conduction": -3.434}, "HSE06": {"valence": -5.224, "conduction": -3.176}, "HSE06_with_spin_orbit_shift": {"valence": -5.13, "conduction": -3.178}}, "edges_in_this_cell's_zone": ["Γ", "Γ"], "gap_eV": 1.952, "least_direct_gap_eV": 1.952, "vacuum_rise_from_far_to_facing_side_eV": -0.0, "before_relaxing": {"symbols": ["H", "Ge", "Ge", "H"], "cell": [[4.008, 0.0, 0.0], [-2.004, 3.47103, 0.0], [0.0, 0.0, 17.656641]], "positions": [[0.0, 0.0, 7.0], [0.0, 0.0, 8.51], [-0.0, 2.31402, 9.146641], [-0.0, 2.31402, 10.656641]]}, "relaxed": {"symbols": ["H", "Ge", "Ge", "H"], "cell": [[3.999243, 0.0, 0.0], [-1.999622, 3.463446, 0.0], [0.0, 0.0, 17.814581]], "positions": [[0.0, 0.0, 7.0], [0.0, 0.0, 8.537005], [0.0, 2.308964, 9.277576], [0.0, 2.308964, 10.814581]]}}, "alignment": "type II, with electrons in GeH and holes in SnS, 1.90 eV apart", "barriers_from_first_into_second_eV": {"electron": -0.223, "hole": 0.049}, "stack": {"principal_strains": [[0.0112, -0.0088], [0.009, -0.0108]], "spacing_A": 2.432, "rigid_binding_meV_per_A2": 11.43, "rise_of_second_sheet_by_the_dipole_eV": -0.042, "before_relaxing": {"symbols": ["Sn", "S", "Sn", "S", "Sn", "S", "Sn", "S", "Sn", "S", "Sn", "S", "Sn", "S", "Sn", "S", "Sn", "S", "Sn", "S", "Sn", "S", "Sn", "S", "Sn", "S", "Sn", "S", "Sn", "S", "Sn", "S", "Sn", "S", "Sn", "S", "Sn", "S", "Sn", "S", "Sn", "S", "Sn", "S", "Sn", "S", "Sn", "S", "H", "Ge", "Ge", "H", "H", "Ge", "Ge", "H", "H", "Ge", "Ge", "H", "H", "Ge", "Ge", "H", "H", "Ge", "Ge", "H", "H", "Ge", "Ge", "H", "H", "Ge", "Ge", "H", "H", "Ge", "Ge", "H", "H", "Ge", "Ge", "H", "H", "Ge", "Ge", "H", "H", "Ge", "Ge", "H", "H", "Ge", "Ge", "H", "H", "Ge", "Ge", "H", "H", "Ge", "Ge", "H", "H", "Ge", "Ge", "H"], "cell": [[11.884049, 0.0, 0.0], [1.809196, 17.449914, 0.0], [0.0, 0.0, 24.026052]], "positions": [[9.052449, 2.764242, 9.953471], [6.405677, 3.052396, 9.53263], [6.081437, 2.764242, 7.0], [6.104145, 0.144077, 7.420841], [7.5891, 17.305838, 9.953471], [3.133132, 0.144077, 9.53263], [4.618088, 17.305838, 7.0], [4.640796, 14.685672, 7.420841], [9.655514, 8.58088, 9.953471], [7.008742, 8.869034, 9.53263], [6.684502, 8.58088, 7.0], [6.70721, 5.960715, 7.420841], [6.382969, 5.672561, 9.953471], [3.736198, 5.960715, 9.53263], [3.411957, 5.672561, 7.0], [3.434665, 3.052396, 7.420841], [3.110425, 2.764242, 9.953471], [0.463653, 3.052396, 9.53263], [12.023461, 2.764242, 7.0], [0.16212, 0.144077, 7.420841], [13.531124, 17.305838, 9.953471], [9.075157, 0.144077, 9.53263], [10.560112, 17.305838, 7.0], [10.58282, 14.685672, 7.420841], [10.258579, 14.397519, 9.953471], [7.611808, 14.685672, 9.53263], [7.287567, 14.397519, 7.0], [7.310275, 11.777353, 7.420841], [6.986035, 11.4892, 9.953471], [4.339263, 11.777353, 9.53263], [4.015023, 11.4892, 7.0], [4.03773, 8.869034, 7.420841], [3.71349, 8.58088, 9.953471], [1.066718, 8.869034, 9.53263], [12.626526, 8.58088, 7.0], [0.765186, 5.960715, 7.420841], [12.324994, 5.672561, 9.953471], [9.678222, 5.960715, 9.53263], [9.353981, 5.672561, 7.0], [9.376689, 3.052396, 7.420841], [4.316555, 14.397519, 9.953471], [1.669784, 14.685672, 9.53263], [13.229592, 14.397519, 7.0], [1.368251, 11.777353, 7.420841], [12.928059, 11.4892, 9.953471], [10.281287, 11.777353, 9.53263], [9.957047, 11.4892, 7.0], [9.979755, 8.869034, 7.420841], [12.125457, 7.149966, 17.026052], [12.125457, 7.149966, 15.489047], [10.156214, 5.986638, 14.748476], [10.156214, 5.986638, 13.211471], [10.179078, 3.659983, 17.026052], [10.179078, 3.659983, 15.489047], [8.209835, 2.496656, 14.748476], [8.209835, 2.496656, 13.211471], [8.232699, 0.17, 17.026052], [8.232699, 0.17, 15.489047], [8.072652, 16.456587, 14.748476], [8.072652, 16.456587, 13.211471], [12.056865, 14.129931, 17.026052], [12.056865, 14.129931, 15.489047], [10.087622, 12.966604, 14.748476], [10.087622, 12.966604, 13.211471], [10.110487, 10.639949, 17.026052], [10.110487, 10.639949, 15.489047], [8.141243, 9.476621, 14.748476], [8.141243, 9.476621, 13.211471], [8.164108, 7.149966, 17.026052], [8.164108, 7.149966, 15.489047], [6.194865, 5.986638, 14.748476], [6.194865, 5.986638, 13.211471], [6.217729, 3.659983, 17.026052], [6.217729, 3.659983, 15.489047], [4.248486, 2.496656, 14.748476], [4.248486, 2.496656, 13.211471], [4.27135, 0.17, 17.026052], [4.27135, 0.17, 15.489047], [4.111302, 16.456587, 14.748476], [4.111302, 16.456587, 13.211471], [8.095516, 14.129931, 17.026052], [8.095516, 14.129931, 15.489047], [6.126273, 12.966604, 14.748476], [6.126273, 12.966604, 13.211471], [6.149137, 10.639949, 17.026052], [6.149137, 10.639949, 15.489047], [4.179894, 9.476621, 14.748476], [4.179894, 9.476621, 13.211471], [4.202758, 7.149966, 17.026052], [4.202758, 7.149966, 15.489047], [2.233515, 5.986638, 14.748476], [2.233515, 5.986638, 13.211471], [2.256379, 3.659983, 17.026052], [2.256379, 3.659983, 15.489047], [12.171185, 2.496656, 14.748476], [12.171185, 2.496656, 13.211471], [0.31, 0.17, 17.026052], [0.31, 0.17, 15.489047], [12.034001, 16.456587, 14.748476], [12.034001, 16.456587, 13.211471], [4.134166, 14.129931, 17.026052], [4.134166, 14.129931, 15.489047], [2.164923, 12.966604, 14.748476], [2.164923, 12.966604, 13.211471], [2.187787, 10.639949, 17.026052], [2.187787, 10.639949, 15.489047], [12.102593, 9.476621, 14.748476], [12.102593, 9.476621, 13.211471]]}, "relaxed": {"symbols": ["Sn", "S", "Sn", "S", "Sn", "S", "Sn", "S", "Sn", "S", "Sn", "S", "Sn", "S", "Sn", "S", "Sn", "S", "Sn", "S", "Sn", "S", "Sn", "S", "Sn", "S", "Sn", "S", "Sn", "S", "Sn", "S", "Sn", "S", "Sn", "S", "Sn", "S", "Sn", "S", "Sn", "S", "Sn", "S", "Sn", "S", "Sn", "S", "H", "Ge", "Ge", "H", "H", "Ge", "Ge", "H", "H", "Ge", "Ge", "H", "H", "Ge", "Ge", "H", "H", "Ge", "Ge", "H", "H", "Ge", "Ge", "H", "H", "Ge", "Ge", "H", "H", "Ge", "Ge", "H", "H", "Ge", "Ge", "H", "H", "Ge", "Ge", "H", "H", "Ge", "Ge", "H", "H", "Ge", "Ge", "H", "H", "Ge", "Ge", "H", "H", "Ge", "Ge", "H", "H", "Ge", "Ge", "H"], "cell": [[11.884049, 0.0, 0.0], [1.809196, 17.449914, 0.0], [0.0, 0.0, 23.373493]], "positions": [[9.052025, 2.200147, 10.012357], [6.408668, 2.45505, 9.639614], [6.061674, 2.226924, 7.095431], [6.104728, -0.42097, 7.421338], [7.557673, 16.777964, 9.954644], [3.114479, -0.439775, 9.534208], [4.576319, 16.730253, 7.013575], [4.647995, 14.108642, 7.497326], [9.644068, 8.045826, 10.12554], [7.013231, 8.315929, 9.755136], [6.682886, 8.053249, 7.206992], [6.713317, 5.410041, 7.53708], [6.375608, 5.07805, 10.063921], [3.739482, 5.357182, 9.700486], [3.394019, 5.134452, 7.155485], [3.43094, 2.488778, 7.482501], [3.039955, 2.179054, 9.996428], [0.430972, 2.467783, 9.566184], [11.980736, 2.221618, 7.035245], [0.15305, -0.416246, 7.449563], [13.515745, 16.767223, 9.988924], [9.073376, -0.424584, 9.584538], [10.541954, 16.752299, 7.047044], [10.588849, 14.11595, 7.451365], [10.277486, 13.897234, 10.004727], [7.627874, 14.132485, 9.643242], [7.273819, 13.823554, 7.116078], [7.325287, 11.203335, 7.57696], [6.960486, 10.97136, 10.113556], [4.3394, 11.235002, 9.678933], [4.00585, 10.926839, 7.144922], [4.051214, 8.298896, 7.567484], [3.710502, 7.996822, 10.099925], [1.080418, 8.307761, 9.736417], [12.618019, 8.041623, 7.194985], [0.768848, 5.403203, 7.558038], [12.283362, 5.09421, 10.077472], [9.66951, 5.393651, 9.691411], [9.338176, 5.156425, 7.145759], [9.367252, 2.507136, 7.475833], [4.284565, 13.883194, 10.034741], [1.666337, 14.136604, 9.573179], [13.207769, 13.822712, 7.048234], [1.379862, 11.202266, 7.526001], [12.951852, 10.968802, 10.076417], [10.30916, 11.235037, 9.722828], [9.952363, 10.935836, 7.188649], [9.991302, 8.306434, 7.591284], [12.277292, 7.544962, 16.187147], [12.159737, 7.578896, 14.654702], [10.128321, 6.403043, 14.082374], [9.998351, 6.376455, 12.549406], [10.420657, 4.049853, 16.316867], [10.238891, 4.083381, 14.792305], [8.181847, 2.93844, 14.248781], [8.089824, 2.898998, 12.710077], [8.383813, 0.584787, 16.512578], [8.268467, 0.619786, 14.983185], [8.109744, 16.876219, 14.250378], [8.253033, 16.802643, 12.716546], [12.293772, 14.59952, 16.256776], [12.101421, 14.58427, 14.732435], [10.056055, 13.382268, 14.257318], [9.9274, 13.325717, 12.719878], [10.215754, 10.972159, 16.48472], [10.141592, 11.057299, 14.954667], [8.174869, 9.896827, 14.170392], [8.290576, 9.848086, 12.635379], [8.230957, 7.571875, 16.466101], [8.18814, 7.59008, 14.932146], [6.209793, 6.437645, 14.171764], [6.313411, 6.387906, 12.636124], [6.074015, 4.122064, 16.482162], [6.191282, 4.132799, 14.952968], [4.335524, 2.953016, 13.951104], [4.603242, 2.983584, 12.437856], [4.027369, 0.665884, 16.20798], [4.240307, 0.631678, 14.686126], [4.148003, 16.910766, 13.74287], [4.240608, 16.958285, 12.210871], [7.936579, 14.497059, 16.515557], [8.065365, 14.560876, 14.988469], [6.195453, 13.412684, 13.968955], [6.439482, 13.427194, 12.45095], [6.03572, 11.131486, 16.258778], [6.142722, 11.101902, 14.726257], [4.204945, 9.935613, 13.877729], [4.289247, 9.939377, 12.344508], [4.005786, 7.69612, 16.202899], [4.168312, 7.637927, 14.676075], [2.246881, 6.454578, 13.80138], [2.259336, 6.555215, 12.269005], [2.207878, 4.134993, 16.001995], [2.264827, 4.112119, 14.462997], [0.251791, 2.935388, 13.800955], [0.088684, 2.958182, 12.27381], [0.440647, 0.626766, 16.041624], [0.341113, 0.610154, 14.506223], [11.969123, 16.9023, 14.003014], [11.725793, 16.902169, 12.483451], [4.066495, 14.643564, 16.016997], [4.135464, 14.591234, 14.480143], [2.129838, 13.420317, 13.790258], [2.001853, 13.439352, 12.259477], [2.229396, 11.167602, 16.090526], [2.195854, 11.11226, 14.55347], [12.051493, 9.914873, 13.993183], [11.83941, 9.939802, 12.468459]]}}, "notes_on_the_results": {"warnings": ["One barrier is too near zero for this method to settle the type of alignment.", "In this cell GeH ripples by 0.5 Å from crest to trough, in r²SCAN+rVV10. The spacing is between the faces' mean heights, and the binding is against the sheets held in that shape."]}, "run_times": ["relaxation in r²SCAN+rVV10, in our DFT code (108 atoms): 135 s on 16 vCPUs (AMD EPYC).", "single point in r²SCAN+rVV10, in our DFT code, 3 runs (48 to 108 atoms): 24 to 48 s each on 16 vCPUs (AMD EPYC)."]}